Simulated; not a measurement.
{"formula": "Cs2CdSnO4", "space_group": "I-4", "property": "refractive index and optical absorption", "method": {"name": "r²SCAN by independent particles, moved to HSE06's gap, without excitons, local fields, phonons or spin–orbit coupling", "program": "dft", "known_error": "In our tests on 54 crystals with direct gaps over 1.2 eV, it missed the refractive index measured below the gap by 3% on average, while Abbe numbers were about a quarter too high, and absorption near the edge was often only half the measured."}, "notes": ["The onsets share the error of HSE06's gap. In our tests on 31 oxides and halides of Zn, Cd, Ga, In, Ge, Sn or Sb, HSE06's gap was nearly always narrower than the measured one, by 0.55 eV on average.", "The remaining notes are on the crystal's structure and ground state.", "The gap of an oxide of Zn, Cd, In or tetravalent Sn in r²SCAN is often half the real one."], "structure": {"cell": {"a": 6.394, "c": 8.29}, "sites": [["Cs", "2a", 0, 0, 0], ["Cs", "2c", 0, 0.5, 0.25], ["Cd", "2b", 0, 0, 0.5], ["Sn", "2d", 0, 0.5, 0.75], ["O", "8g", 0.1275, 0.2726, 0.6245]], "relaxed_in": "r²SCAN", "starting_structure": "a calculated one, made by putting other elements into a structure from the Materials Project or the Crystallography Open Database and relaxing it with the learned potential PET-OMat"}, "values": {"refractive_index_at_long_wavelengths": 1.83, "electronic_permittivity": 3.35, "refractive_index_at_589_nm": 1.88, "refractive_index_at_589_nm_by_polarisation": {"across c": 1.9, "along c": 1.85}, "birefringence_at_long_wavelengths": 0.041, "birefringence_at_589_nm": 0.041, "abbe_number": 21, "onset_of_direct_absorption_at_1_per_μm_eV": 3.43, "onset_above_band_gap_eV": 0.04, "onset_of_direct_absorption_at_10_per_μm_eV": 4.1, "direct_absorption_at_589_nm_per_μm": 0, "efficiency_of_an_ideal_solar_cell_0.5_μm_thick_by_direct_absorption_percent": 1.5}, "ground_state": {"method": "r²SCAN", "program": "dft", "energy_above_hull_meV_per_atom": 49, "magnetic_order": "none"}, "notes_on_the_results": {"notes": ["Every transition is moved up by 0.92 eV, which makes the least direct gap 3.38 eV, as in HSE06. That is also its band gap.", "The transition across r²SCAN's least direct gap, at Γ, is allowed: its Kane energy 2|p|²/m is 1.35 eV, as a mean over polarisations (0.00 across c and 4.1 along c).", "Some polarisation reaches 1 per μm at 3.39 eV, and at 3.61 eV all of them do, a spread of 0.23 eV. By axis, it is first reached at 3.61 eV across c and 3.39 eV along c.", "Up to 10 eV, the mean ε₂, smoothed by 0.1 eV, has peaks of 2.3 at 5.4 eV and 2.8 at 9.3 eV."]}, "run_times": {"this_property": ["HSE06 single point (8 atoms, 4×4×4 k-mesh): 9 s on 16 vCPUs (Intel Xeon 6975P-C).", "r²SCAN single point with independent-particle optics (8 atoms, 108 k-points, 71 bands, k·p interpolation between the k-points): 45 s on 4 vCPUs (Intel Xeon).", "r²SCAN single point with independent-particle optics (8 atoms, 108 k-points, 1 k-point for the optics, 14 empty bands): 20 s on 4 vCPUs (Intel Xeon).", "Together these used 6.7 vCPU-minutes."]}}